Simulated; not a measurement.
{"formula": "LuRhF7", "space_group": "P2_1", "property": "electric field gradients and quadrupole couplings", "method": {"name": "r²SCAN", "program": "dft", "known_error": "In our tests on 74 crystals, none a known magnet or with a U, 83 quadrupole couplings lay typically 10% from the measured ones, but small ones can be far off, and in four salts with nearly degenerate d orbitals Fe's Mössbauer splittings were mostly 1.6 to 3 times too large."}, "notes": ["The gradients are for atoms at rest. Vzz is the tensor's principal value of largest size. A coupling is the size of eQVzz/h, for the isotope's tabulated quadrupole moment Q (Stone, IAEA, INDC(NDS)-0833, 2021). A site's number counts its element's sites in the structure's order.", "Spin–orbit coupling is left out, which can move the gradients at and beside Lu. In our tests it moved some heavy elements' by next to nothing, and Bi's in Bi₂Se₃ by over half.", "The gradients are those of the magnetic state, whose order, uneven filling of the orbitals or slight distortion can give a site a gradient or an asymmetry that the structure's symmetry forbids. Where it makes a site's atoms differ, the largest is given. An NQR line leaves out the hyperfine field of that order, which would split it.", "The remaining notes are on the crystal's structure and ground state.", "r²SCAN can choose the wrong magnetic order, or give one to a crystal that really has none."], "caution": "The crystal's structure or ground state is in some doubt; see the notes after the results.", "values": {"sites": {"Lu": {"Vzz_1e21_V_per_m2": 11.6, "asymmetry": 0.5, "Vzz_axis": "at 88° to its shortest bond (to F)", "isotope": "175Lu", "quadrupole_coupling_size_MHz": 976, "highest_NQR_line_MHz": 204}, "Rh": {"Vzz_1e21_V_per_m2": -22.2, "asymmetry": 0.08}, "F1": {"Vzz_1e21_V_per_m2": 17.6, "asymmetry": 0.31}, "F2": {"Vzz_1e21_V_per_m2": 6.62, "asymmetry": 0.35}, "F3": {"Vzz_1e21_V_per_m2": 18.7, "asymmetry": 0.05}, "F4": {"Vzz_1e21_V_per_m2": 18.4, "asymmetry": 0.39}, "F5": {"Vzz_1e21_V_per_m2": 17.5, "asymmetry": 0.47}, "F6": {"Vzz_1e21_V_per_m2": 17.6, "asymmetry": 0.31}, "F7": {"Vzz_1e21_V_per_m2": 19.0, "asymmetry": 0.1}}}, "structure": {"cell": {"a": 5.711, "b": 5.474, "c": 7.99, "beta": 101.89}, "sites": [["Lu", "2a", 0.1565, 0, 0.1885], ["Rh", "2a", 0.3125, 0.9929, 0.7244], ["F", "2a", 0.0295, 0.1817, 0.7084], ["F", "2a", 0.0396, 0.2985, 0.0175], ["F", "2a", 0.1261, 0.6909, 0.7115], ["F", "2a", 0.26, 0.9952, 0.4827], ["F", "2a", 0.3768, 0.9956, 0.9667], ["F", "2a", 0.4092, 0.3031, 0.2715], ["F", "2a", 0.4865, 0.7835, 0.2657]], "relaxed_in": "r²SCAN", "starting_structure": "a guess, made by putting other elements into another crystal's structure, and relaxing or resizing it with learned potentials"}, "ground_state": {"method": "r²SCAN", "program": "dft", "energy_above_hull_meV_per_atom": 0, "magnetic_order": "ferromagnetic", "kind_of_order_is_decided_in_this_method": false}, "notes_on_the_results": {"notes": ["The remaining notes are on the crystal's structure and ground state.", "The magnetic order is undecided, since the lowest states are too close to rank with confidence.", "The gap depends on the order: in r²SCAN and on the same k-points, another state, with opposed spins and no net moment, has a gap that is 0.09 eV wider.", "Without a U, the gap in r²SCAN of a compound with moments on an open d shell can be several times too narrow.", "The ground state leaves out spin–orbit coupling, which is strong on Rh, and can change or remove the moments, and with them the order and any gap."]}, "run_times": {"this_property": ["r²SCAN single point with electric field gradients (18 atoms, 200 k-points, spin-polarised): 95 s on 16 vCPUs (Intel Xeon)."]}}